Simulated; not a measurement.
{"formula": "Sc3IrIn3Si2", "space_group": "P-62m", "property": "relaxed structure and formation energy", "method": {"name": "r²SCAN", "program": "dft", "known_error": "On alloys and other crystals with few anions or none in our tests, it missed measured formation enthalpies by 0.05 eV per atom and volumes by 1.5% on average. Its competing phases and elements may have used any of our builds. Put on one zero, their energies agreed within 0.13 meV per atom in nine of ten, but about one magnetic run in fifty ended in another state."}, "notes": ["A learned potential took the relaxation's first steps, and DFT finished it. No distortion of lower symmetry was looked for, except any that an order of spins or orbitals brings, so the crystal may be unstable against one.", "The values with spin–orbit coupling rest on a further run, with no atom moved. All the others leave it out.", "The hull is built from a list of measured and predicted phases of these elements, in the same method. Most of those were relaxed by a learned potential and then loosely by DFT, which in a few left the potential's cell as it was.", "In our tests the cohesive energies of 22 transition metals missed by 0.4 eV per atom on average, and a compound carries its elements' errors in proportion.", "The states at the Fermi level are averaged over about 0.1 eV.", "The formation energy is relative to hcp Sc (ferromagnetic in r²SCAN, unlike the real metal; the moments lower that metal by about 40 meV per Sc atom), fcc Ir, tetragonal In and diamond Si.", "Our list of phases has no other structure of this formula, so none was compared."], "structure": {"cell": {"a": 7.002, "c": 4.139}, "sites": [["Sc", "3f", 0.4031, 0, 0], ["Ir", "1a", 0, 0, 0], ["In", "3g", 0.7458, 0, 0.5], ["Si", "2d", "1/3", "2/3", 0.5]], "relaxed_in": "r²SCAN", "before_relaxation": {"source": "a guess, made by putting other elements into a known structure and scaling its cell", "space_group": "P-62m", "cell": {"a": 6.891, "c": 4.238}, "sites": [["Sc", "3f", 0.4188, 0, 0], ["Ir", "1a", 0, 0, 0], ["In", "3g", 0.7596, 0, 0.5], ["Si", "2d", "1/3", "2/3", 0.5]]}}, "values": {"formation_energy_eV_per_atom": -0.636, "energy_above_hull_meV_per_atom": 150, "cohesive_energy_eV_per_atom": 4.61, "band_gap_eV": 0.0, "states_at_fermi_level_per_eV_per_atom": 0.27, "unenhanced_sommerfeld_coefficient_mJ_per_K2_per_mol_of_atoms": 0.63, "density_g_per_cm3": 6.88, "volume_Å3_per_atom": 19.53, "magnetic_order": "none", "formation_energy_with_spin_orbit_eV_per_atom": -0.635, "band_gap_with_spin_orbit_eV": 0.0, "states_at_fermi_level_with_spin_orbit_per_eV_per_atom": 0.27, "dimensions_of_bonding": 3, "is_polar": false, "nearest_neighbours_Å": {"In–Si": 2.65, "Ir–In": 2.73, "Sc–Ir": 2.82}, "neighbours": {"Sc": "1 Ir at 2.82 Å, 4 Si at 2.97 Å, 6 In (2 at 3.17 and 4 at 3.22 Å) and 4 Sc at 3.69 Å", "Ir": "6 In at 2.73 Å and 3 Sc at 2.82 Å", "In": "2 Si at 2.65 Å, 2 Ir at 2.73 Å, 2 In at 3.08 Å and 6 Sc (2 at 3.17 and 4 at 3.22 Å) [distorted cuboctahedron]", "Si": "3 In at 2.65 Å and 6 Sc at 2.97 Å"}, "lowest_mixture_of_other_formulas": [{"formula": "ScIn3", "space_group": "Pm-3m", "share_of_atoms": 0.444, "formation_energy_eV_per_atom": -0.396, "structure_is_from": "the Materials Project"}, {"formula": "Sc3IrSi3", "space_group": "Pnma", "share_of_atoms": 0.389, "formation_energy_eV_per_atom": -1.04, "structure_is_from": "the Materials Project"}, {"formula": "ScIrSi", "space_group": "Pnma", "share_of_atoms": 0.167, "formation_energy_eV_per_atom": -1.234, "structure_is_from": "the Materials Project"}], "energy_above_that_mixture_meV_per_atom": 150}, "notes_on_the_results": {"notes": ["No lower state came from starting with parallel spins."]}, "run_times": {"relaxation_and_ground_state": ["The learned potential PET-MAD, first guess at the structure, which DFT may not use (9 atoms): 8 s on 4 vCPUs (AMD EPYC).", "r²SCAN single point, 5 runs (9 atoms): from 5 s (225 k-points, light settings) to 18 s (225 k-points, spin-polarised, light settings) on 4 vCPUs (AMD EPYC), summing to 63 s.", "r²SCAN relaxation (9 atoms, 243 k-points, 5 steps): 12 s on 4 vCPUs (AMD EPYC).", "r²SCAN relaxation (9 atoms, 588 k-points, 4 steps): 14 s on 16 vCPUs (Intel Xeon).", "r²SCAN single point with band energies (9 atoms, 360 k-points, bands at 134 k-points): 11 s on 16 vCPUs (AMD EPYC).", "r²SCAN single point with density of states (9 atoms, 112 k-points, 896-point k-mesh for the density of states): 18 s on 4 vCPUs (AMD EPYC).", "r²SCAN+SOC single point with density of states (9 atoms, 112 k-points, 896-point k-mesh for the density of states): 22 s on 16 vCPUs (AMD EPYC).", "Together these used 19 vCPU-minutes."]}}